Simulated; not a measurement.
{"formula": "MgTiIr2", "space_group": "Fm-3m", "property": "lattice thermal conductivity", "of": {"temperature_K": 600}, "method": {"name": "the phonons' Boltzmann equation with three-phonon, four-phonon and isotope scattering, and wave-like tunnelling between branches, on forces from r²SCAN", "program": "The DFT code, phono3py 4.13 and FourPhonon 1.3, with our own scripts for the force constants", "known_error": "In our test of r²SCAN near 300 K on 44 crystals that are bonded in three dimensions, it lay typically 13% above single crystals' measured values and 50% above polycrystals', and one in ten was off by a factor of 2."}, "notes": ["The conductivity is a mean over directions, for the perfect lattice as it is at 0 K, whether or not that survives to this temperature.", "The force constants were fitted to the forces in 72 randomly displaced supercells, without the long-range forces of Born charges, for which the crystal's gap in r²SCAN is too narrow.", "The strongest bonds set the cubic forces' share, which says little of a loosely held atom.", "The carriers' medians are weighted by the heat that each mode carries, and that of the free path needn't be the product of the other two. These medians follow whichever modes still carry the heat, so more scattering can raise them.", "Branches are counted from the lowest at each wavevector.", "The phonons' mesh has 3,375 wavevectors, and a listed mode's share of the heat is that of all its equivalent wavevectors together. The modes nearest Γ also stand for the longer waves that the mesh misses, so their shares, and those of the lowest frequencies, depend on the mesh.", "Tunnelling between branches is in the conductivity, and is left out of the shares of the heat and of the medians.", "The grains' walls are taken to scatter every phonon.", "The crystal is taken as perfectly ordered, and any mixing of its elements on one kind of site, as in a solid solution, would usually lower the conductivity, and greatly if their masses differ widely.", "Wavevectors q are in the reciprocal axes of the conventional cell.", "The values leave out spin–orbit coupling.", "The remaining notes are on the crystal's structure and ground state.", "In an intermetallic compound, boride, carbide or silicide of a transition metal, the gap in r²SCAN can be too wide as well as too narrow.", "With spin–orbit coupling a gap in r²SCAN is usually too narrow, so it needn't be nearer the real one than the gap without."], "values": {"conductivity_W_per_m_K": 16, "isotopically_pure_conductivity_W_per_m_K": 16, "conductivity_in_100_nm_grains_W_per_m_K": 9.8, "frequency_below_which_heat_is_carried_in_100_nm_grains_cm-1": {"50%": 88, "90%": 143}, "percent_of_heat_by_the_lowest_three_branches_in_100_nm_grains": 83, "lattice_thermal_diffusivity_mm2_per_s": 5.8, "isochoric_heat_capacity_MJ_per_m3_K": 2.77, "heat_carriers": {"median_free_path_nm": 64, "median_speed_km_per_s": 2.7, "median_lifetime_ps": 24, "percent_of_heat_capacity_that_carries_half_the_heat": 2.2}, "frequency_below_which_heat_is_carried_cm-1": {"50%": 79, "90%": 133}, "percent_of_heat_by_frequency_cm-1": {"0 to 40": 16, "40 to 60": 14, "60 to 80": 26, "80 to 100": 17, "100 to 120": 11, "120 to 140": 9, "140 to 160": 5, "over 160": 3}, "percent_of_heat_by_branch": {"1": 31, "2": 28, "3": 30, "4": 4, "5": 3, "6": 2, "7 to 12": 2}, "modes_that_carry_the_most_heat": [{"branch": 3, "at": "q = (1/15, 1/15, 1/15)", "equivalent_wavevectors": 8, "frequency_cm-1": 34, "speed_km_per_s": 5.2, "lifetime_ps": 81, "percent_of_heat": 4.3}, {"branch": 3, "at": "q = (1/5, 1/15, 1/15)", "equivalent_wavevectors": 24, "frequency_cm-1": 61, "speed_km_per_s": 4.6, "lifetime_ps": 36, "percent_of_heat": 3.1}, {"branch": 3, "at": "q = (2/15, 0, 0)", "equivalent_wavevectors": 6, "frequency_cm-1": 36, "speed_km_per_s": 4.8, "lifetime_ps": 72, "percent_of_heat": 2.3}, {"branch": 3, "at": "q = (1/5, 1/5, 1/15)", "equivalent_wavevectors": 24, "frequency_cm-1": 79, "speed_km_per_s": 4.3, "lifetime_ps": 31, "percent_of_heat": 2.2}, {"branch": 3, "at": "q = (4/15, 2/15, 0)", "equivalent_wavevectors": 24, "frequency_cm-1": 79, "speed_km_per_s": 4.2, "lifetime_ps": 32, "percent_of_heat": 2.1}, {"branch": 3, "at": "q = (2/15, 2/15, 0)", "equivalent_wavevectors": 12, "frequency_cm-1": 53, "speed_km_per_s": 4.9, "lifetime_ps": 38, "percent_of_heat": 2.0}, {"branch": 2, "at": "q = (1/3, 1/15, 1/15)", "equivalent_wavevectors": 24, "frequency_cm-1": 58, "speed_km_per_s": 3.0, "lifetime_ps": 58, "percent_of_heat": 1.9}, {"branch": 2, "at": "q = (1/3, 1/5, 1/15)", "equivalent_wavevectors": 48, "frequency_cm-1": 66, "speed_km_per_s": 2.9, "lifetime_ps": 31, "percent_of_heat": 1.8}], "heat_capacity_weighted_anharmonic_linewidth_percent_of_frequency": 1.0, "cubic_forces_at_classical_thermal_displacements_percent_of_harmonic": 14, "four_phonon_percent_of_heat_carrying_phonons_scattering": 10, "tunnelling_percent_of_conductivity": 1}, "structure": {"cell": {"a": 6.153}, "sites": [["Mg", "4a", 0, 0, 0], ["Ti", "4b", 0.5, 0.5, 0.5], ["Ir", "8c", 0.25, 0.25, 0.25]], "relaxed_in": "r²SCAN", "starting_structure": "a calculated one from the Open Quantum Materials Database"}, "ground_state": {"method": "r²SCAN", "program": "dft", "energy_above_hull_meV_per_atom": 0, "magnetic_order": "none"}, "notes_on_the_results": {"notes": ["The conductivity would be 13% higher without four-phonon scattering, and 3% lower in the relaxation-time approximation.", "Our own correction for the longest sound waves, which phono3py's mesh samples poorly, gives 6% of the conductivity.", "By the fitted force constants, the lowest optical mode at Γ is 168 cm⁻¹, with 100% of its kinetic energy on Ir; and the lowest mode of the waves that double the cell, at L, is 116 cm⁻¹, moving the atoms mostly across the wavevector, with 93% of its kinetic energy on Ir. A mode can be low because its atoms are heavy, so these shares needn't show which atom is held most loosely.", "A separate calculation of its harmonic spectrum, by frozen waves, found no imaginary mode at its own wavevectors."]}, "run_times": {"this_property": ["Drawing of randomly displaced supercells: 1 s on 4 vCPUs (AMD EPYC).", "r²SCAN single point, 70 runs: from 11 s (16 atoms, 96 k-points) to 64 s (32 atoms, 96 k-points) on 16 vCPUs (AMD EPYC), summing to 28 min.", "r²SCAN single point, 6 runs (16 atoms): from 18 s to 36 s (both of those: 72 k-points) on 4 vCPUs (AMD EPYC), summing to 2.6 min.", "phono3py and FourPhonon, phonon Boltzmann transport with three-phonon scattering and randomly sampled four-phonon processes, after a fit of force constants to given forces (4 atoms, 3,375 three-phonon q-points): 73 s on 16 vCPUs (Intel Xeon).", "Together these used 8.0 vCPU-hours."]}}